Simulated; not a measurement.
{"formula": "Sr2MgNi4Sn3", "space_group": "P-4m2", "property": "Bader charges", "method": {"name": "r²SCAN, with Bader's analysis of the density", "program": "our DFT code", "known_error": "In our tests on over 100 crystals, our DFT code's and VASP's mean charges of an element differed by 0.01 e in the median, and by about 0.3 e at most, in perchlorates, where our DFT code's match a calculation with all the electrons."}, "notes": ["Sites are numbered by element in the order of the structure's list, and are given only where an element's atoms differ by 0.05 e or more.", "A Bader charge is not an oxidation state: in a salt it's usually smaller, and in an alloy it also counts how the atoms share the space.", "Our own script averages the atoms' charges, and gives any maximum of the density on a bond between two like atoms of a non-metal or metalloid to those atoms.", "Electrons between the atoms, as in an electride, count as an atom's unless the density has a maximum there.", "The values leave out spin–orbit coupling."], "structure": {"cell": {"a": 4.465, "c": 10.327}, "sites": [["Sr", "2g", 0, 0.5, 0.2593], ["Mg", "1a", 0, 0, 0], ["Ni", "1c", 0.5, 0.5, 0.5], ["Ni", "1d", 0, 0, 0.5], ["Ni", "2g", 0, 0.5, 0.8689], ["Sn", "1b", 0.5, 0.5, 0], ["Sn", "2g", 0, 0.5, 0.6199]], "relaxed_in": "r²SCAN", "starting_structure": "a calculated one from the Alexandria database"}, "values": {"mean_charges_e": {"Sr": 1.37, "Mg": 1.43, "Ni": -0.78, "Sn": -0.34}, "charges_of_unlike_sites_e": {"Ni1": -0.46, "Ni2": -0.46, "Ni3": -1.1, "Sn1": -0.58, "Sn2": -0.22}, "mean_basin_volumes_Å3": {"Sr": 18.8, "Mg": 7.7, "Ni": 20.4, "Sn": 26.3}}, "ground_state": {"method": "r²SCAN", "program": "our DFT code", "energy_above_hull_meV_per_atom": 77, "magnetic_order": "none"}, "run_times": {"this_property": ["Our DFT code, r²SCAN single point with Bader charges (10 atoms, 432 k-points): 62 s on 4 vCPUs (AMD EPYC)."]}}